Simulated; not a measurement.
{"material": "Hf0.5Zr0.5O2 with Gd on 12.5% of the cation sites and compensating vacancies on 3.12% of the O sites, as a (001) film at +2% biaxial strain", "series": ["Hf0.5Zr0.5O2 with 2n Gd on cation sites and n anion vacancies, in a cell of 32 formula units, as a (001) film at +2% strain: the number n changes", "Hf0.5Zr0.5O2 with 4 X on cation sites and 2 anion vacancies, in a cell of 32 formula units, as a (001) film at +2% strain: the element X changes", "Hf0.5Zr0.5O2 with 4 Gd on cation sites and 2 anion vacancies, in a cell of 32 formula units, as a (001) film: the strain changes", "Fluorite oxides with 4 Gd on cation sites and 2 anion vacancies, in a cell of 32 formula units, as a (001) film at +2% strain: the host changes"], "method": "Plane-wave PAW DFT in our DFT code, with static nuclei, in a neutral periodic cell of 32 formula units, Hf14Zr14Gd4O62. Structures were searched with the learned potential PET-MAD, which also proposed the steps, and relaxed on r²SCAN+rVV10's forces at the k-point (¼, ¼, ¼). Values in r²SCAN, PBEsol and LDA are each relaxed again in that functional, on its own lattice, and HSE06's are single points on the r²SCAN+rVV10 structures. Energies, gaps and charges are taken on four k-points that include Γ, after a search for lower electronic states, which also tries spin in the main method, and in the others if the gap is narrow. A gap is between the last filled and the first empty level there, a defect's included. The smooth cutoff is centred at 570 eV, or 510 eV in HSE06. The film is a bulk cell with no surfaces, whose plane is held at this strain from the same composition's stress-free polar phase (positive is tensile). It can stretch and shear out of that plane. The polar phase's long axis is a, its polar and spacer layers alternate along b, and its polar axis is c. Space groups are those of the pure oxides. Each phase was tested for a plateau by relaxing its atoms further, towards 0.001 eV/Å, and then its cell if they moved, and any fall of over 0.5 meV per formula unit was kept. The cations are in one fixed quasi-random arrangement. The 4f shell of Gd is held in the core. Coordinations are Hoppe's effective ones, with their weighted bond lengths. PET-MAD tried each compensating vacancy or guest anion on each site in turn, separately in each stress-free phase. With several such vacancies that reaches only a few of their arrangements, so a phase's lowest one may lie several to tens of meV per formula unit under the one that is given. The search for the tetragonal phase leans against forms in which Hf and Zr lose their eighth bond, and of two searches for a sevenfold phase, one that keeps it whole is preferred to one that half collapses. Each rival phase is clamped to the same plane, in the lowest of the orientations that fit it best. The polar phase has the film's named orientation, and is listed again in its own lowest one, which is the fair match for its rivals. Lattices are in the first one's axes. The orientations that are tried follow the pure phase's shape and symmetry, so with dopants or vacancies an untried one can lie lower. The other methods keep the main one's orientations, which needn't be their lowest, as the functionals differ in how far they favour a denser one. A phase that wasn't found may last in an orientation that fits less well. Two cells' levels are lined up by the mean electrostatic potential at their O atoms. There is no vibrational, surface or interface energy.", "known_errors": ["The checks against measurements give mean differences, for r²SCAN+rVV10 unless another method is named. Our marks were set beforehand. A value's is in brackets, and changes between compositions or stresses have to be within 50% of their size, with 80% going the right way.", "The polar phase's lattice constants, against measured ones of HfO2 with Ce, Y or Zr and of ZrO2: 0.6% off on 16 values (mark 1%). This met our marks.", "The HSE06 gap, against a film of Hf0.5Zr0.5O2: 6% too high on 1 value (mark 10%). This met our marks.", "The tetragonal phase's energy over the monoclinic's at 0 K, against the heats of that change in hot HfO2 and ZrO2: 28% too high on 2 values (mark 30%); the change is 98% off. This missed our marks.", "Whether the dopants with which one lab found a high remanent polarisation (Y, La, Sr, Ba, Nd, Sm and Er) favour polar over monoclinic HfO2, at 6.25%, more than those with a low one (Al, Ga, In, Mg, Co and Ni): 42 of 42 pairs go the right way. This met our marks. The order within either group wasn't tested.", "Which way HfO2's phases move with more Y, Sr, Ba, Mg or Ce, against experiment: 5 of 6 go the right way. This met our marks. The wrong one is Mg's.", "Other dopants weren't checked, nor the effects of vacancies or strain.", "VASP's r²SCAN+rVV10 differs by 6% on 23 energies (of 36 meV per formula unit on average).", "In undoped crystals, on 33 energies (of 47 meV per formula unit on average), the differences from the RPA are 6% for r²SCAN+rVV10, 33% for r²SCAN, 13% for PBEsol, 35% for LDA and 50% for HSE06.", "A doped cell's stress-free phases are searched twice, the second time harder. So a lower form may remain.", "Another quasi-random arrangement of the dopants changed 84 energies between phases by 24% on average, and 28 meV per formula unit at most."], "doubts": ["Some of these results are doubtful; see the notes after them."], "energy_over_the_polar_phase_meV_per_formula_unit": {"monoclinic (P2₁/c)": {"r²SCAN+rVV10": -40.9, "PBEsol": -55.0, "LDA": -43.6, "HSE06": -62.2, "methods_agree_on_the_sign": "yes among these, but the polar phase isn't kept in r²SCAN"}, "antipolar orthorhombic (Pbca)": {"r²SCAN+rVV10": -16.3, "PBEsol": -13.9, "LDA": -16.2, "HSE06": -8.4, "methods_agree_on_the_sign": "yes among these, but the polar phase isn't kept in r²SCAN"}, "tetragonal (P4₂/nmc)": {"r²SCAN+rVV10": 12.0, "PBEsol": 10.7, "LDA": 3.8, "HSE06": 13.4, "methods_agree_on_the_sign": "yes among these, but the polar phase isn't kept in r²SCAN"}, "best-oriented polar": {"r²SCAN+rVV10": -16.4, "PBEsol": -15.2, "LDA": -15.5, "HSE06": -14.1, "methods_agree_on_the_sign": "yes among these, but the polar phase isn't kept in r²SCAN"}}, "lowest_of_these": {"r²SCAN+rVV10": "monoclinic", "PBEsol": "monoclinic", "LDA": "monoclinic", "HSE06": "monoclinic"}, "changes": {"from": "Hf0.5Zr0.5O2 with Gd on 12.5% of the cation sites and compensating vacancies on 3.12% of the O sites, as a (001) film at 0% biaxial strain", "the monoclinic (P2₁/c) phase's energy over that of the polar phase in the film's named orientation, in meV per formula unit": {"r²SCAN+rVV10": -35.4, "PBEsol": -35.4, "LDA": -36.8, "HSE06": -36.2, "methods_agree_on_the_sign": "yes among these, but the polar phase isn't kept in r²SCAN"}, "the antipolar orthorhombic (Pbca) phase's energy over that of the polar phase in the film's named orientation, in meV per formula unit": {"r²SCAN+rVV10": -15.4, "PBEsol": -14.6, "LDA": -17.2, "HSE06": -10.2, "methods_agree_on_the_sign": "yes among these, but the polar phase isn't kept in r²SCAN"}, "the tetragonal (P4₂/nmc) phase's energy over that of the polar phase in the film's named orientation, in meV per formula unit": {"r²SCAN+rVV10": 19.3, "PBEsol": 16.9, "LDA": 25.1, "HSE06": 15.8, "methods_agree_on_the_sign": "yes among these, but the polar phase isn't kept in r²SCAN", "note": "In the other case the tetragonal cell has lost many of its eighth bonds."}, "the best-oriented polar phase's energy over that of the polar phase in the film's named orientation, in meV per formula unit": {"r²SCAN+rVV10": -16.4, "PBEsol": -15.2, "LDA": -15.5, "HSE06": -14.1, "methods_agree_on_the_sign": "yes among these, but the polar phase isn't kept in r²SCAN"}, "the polar phase's gap, in eV": {"r²SCAN+rVV10": -0.07, "PBEsol": -0.05, "LDA": -0.08, "HSE06": -0.07, "methods_agree_on_the_sign": "yes among these, but the polar phase isn't kept in r²SCAN"}, "the polar phase's last filled and first empty levels, in eV": {"HSE06": [-0.03, -0.11]}}, "phases": {"polar orthorhombic (Pca2₁)": {"search": "PET-MAD relaxed 17 starts, of which 17 kept this phase, and r²SCAN+rVV10 refined 1.", "r²SCAN+rVV10": {"a_b_c_A": [5.373, 5.189, 5.075], "angles_deg": [89.3, 90.4, 90.0], "volume_per_cation_site_A3": 35.37, "by_element": {"Gd": {"coordination": 6.7, "bond_A": 2.337, "bader_charge_e": 2.21}, "Hf": {"coordination": 6.4, "bond_A": 2.132, "bader_charge_e": 2.72}, "Zr": {"coordination": 6.4, "bond_A": 2.152, "bader_charge_e": 2.68}, "O": {"coordination": 3.3, "bond_A": 2.156, "bader_charge_e": -1.36}}, "mean_anion_shifts_from_fluorite_A": {"tetragonal_along_a": 0.335, "polar_along_c": 0.231, "antipolar_along_c": 0.234}, "mean_stress_in_the_plane_GPa": 7.4, "rms_shift_from_the_pure_phase_A": 0.19}, "PBEsol": {"a_b_c_A": [5.362, 5.182, 5.066], "angles_deg": [89.3, 90.4, 90.0]}, "LDA": {"a_b_c_A": [5.31, 5.144, 5.02], "angles_deg": [89.3, 90.1, 90.0]}, "gap_eV": {"r²SCAN+rVV10": 4.09, "PBEsol": 3.68, "LDA": 3.64, "HSE06": 5.22}, "lowest_sites_found": [{"what": "anion vacancy", "bonded_sites": ["Gd", "Hf", "Zr"], "nearest_dopant_A": 2.1, "nearest_vacancy_A": 5.9}, {"what": "anion vacancy", "bonded_sites": ["Hf", "Hf", "Zr"], "nearest_dopant_A": 3.4, "nearest_vacancy_A": 5.9}]}, "monoclinic (P2₁/c)": {"search": "PET-MAD relaxed 20 starts, of which 20 kept this phase, and r²SCAN+rVV10 refined 2.", "r²SCAN+rVV10": {"a_b_c_A": [5.373, 5.189, 5.174], "angles_deg": [89.9, 99.0, 90.0], "volume_per_cation_site_A3": 35.61, "by_element": {"Gd": {"coordination": 6.6, "bond_A": 2.307, "bader_charge_e": 2.2}, "Hf": {"coordination": 6.4, "bond_A": 2.12, "bader_charge_e": 2.71}, "Zr": {"coordination": 6.5, "bond_A": 2.137, "bader_charge_e": 2.68}, "O": {"coordination": 3.3, "bond_A": 2.142, "bader_charge_e": -1.36}}, "mean_stress_in_the_plane_GPa": 0.2}, "r²SCAN": {"a_b_c_A": [5.391, 5.2, 5.191], "angles_deg": [89.9, 99.2, 90.0]}, "PBEsol": {"a_b_c_A": [5.362, 5.182, 5.174], "angles_deg": [89.9, 99.4, 90.0]}, "LDA": {"a_b_c_A": [5.31, 5.144, 5.131], "angles_deg": [89.9, 99.4, 90.0]}, "gap_eV": {"r²SCAN+rVV10": 4.09, "r²SCAN": 4.13, "PBEsol": 3.63, "LDA": 3.59, "HSE06": 5.19}, "last_filled_and_first_empty_levels'_shifts_from_the_polar_phase_eV": {"HSE06": [0.01, -0.01]}, "lowest_sites_found": [{"what": "anion vacancy", "bonded_sites": ["Gd", "Hf", "Zr"], "nearest_dopant_A": 2.1, "nearest_vacancy_A": 5.5}, {"what": "anion vacancy", "bonded_sites": ["Hf", "Hf", "Zr"], "nearest_dopant_A": 3.6, "nearest_vacancy_A": 5.5}]}, "antipolar orthorhombic (Pbca)": {"search": "PET-MAD relaxed 18 starts, of which 18 kept this phase, and r²SCAN+rVV10 refined 1.", "r²SCAN+rVV10": {"a_b_c_A": [5.373, 5.189, 5.006], "angles_deg": [89.8, 90.7, 90.0], "volume_per_cation_site_A3": 34.88, "by_element": {"Gd": {"coordination": 6.7, "bond_A": 2.329, "bader_charge_e": 2.21}, "Hf": {"coordination": 6.6, "bond_A": 2.136, "bader_charge_e": 2.72}, "Zr": {"coordination": 6.5, "bond_A": 2.153, "bader_charge_e": 2.68}, "O": {"coordination": 3.3, "bond_A": 2.156, "bader_charge_e": -1.36}}, "mean_stress_in_the_plane_GPa": 5.7}, "r²SCAN": {"a_b_c_A": [5.391, 5.2, 5.021], "angles_deg": [89.8, 90.8, 90.0]}, "PBEsol": {"a_b_c_A": [5.362, 5.182, 5.0], "angles_deg": [89.8, 90.7, 90.0]}, "LDA": {"a_b_c_A": [5.31, 5.144, 4.96], "angles_deg": [89.8, 90.7, 90.0]}, "gap_eV": {"r²SCAN+rVV10": 4.21, "r²SCAN": 4.26, "PBEsol": 3.75, "LDA": 3.7, "HSE06": 5.32}, "last_filled_and_first_empty_levels'_shifts_from_the_polar_phase_eV": {"HSE06": [-0.05, 0.06]}, "lowest_sites_found": [{"what": "anion vacancy", "bonded_sites": ["Gd", "Hf", "Zr"], "nearest_dopant_A": 2.0, "nearest_vacancy_A": 5.2}, {"what": "anion vacancy", "bonded_sites": ["Hf", "Hf", "Zr"], "nearest_dopant_A": 3.5, "nearest_vacancy_A": 5.2}]}, "tetragonal (P4₂/nmc)": {"search": "PET-MAD relaxed 27 starts, of which 27 kept this phase, and r²SCAN+rVV10 refined 4.", "r²SCAN+rVV10": {"a_b_c_A": [5.373, 5.189, 5.061], "angles_deg": [90.2, 89.1, 90.0], "volume_per_cation_site_A3": 35.27, "by_element": {"Gd": {"coordination": 7.2, "bond_A": 2.37, "bader_charge_e": 2.22}, "Hf": {"coordination": 6.3, "bond_A": 2.132, "bader_charge_e": 2.72}, "Zr": {"coordination": 6.3, "bond_A": 2.155, "bader_charge_e": 2.69}, "O": {"coordination": 3.3, "bond_A": 2.164, "bader_charge_e": -1.36}}, "mean_stress_in_the_plane_GPa": 7.8, "rms_shift_from_the_pure_phase_A": 0.36, "share_of_Hf_and_Zr_with_eight_bonds_of_those_that_vacancies_allow": 0.24}, "r²SCAN": {"a_b_c_A": [5.391, 5.2, 5.077], "angles_deg": [90.2, 89.0, 90.0]}, "PBEsol": {"a_b_c_A": [5.362, 5.182, 5.053], "angles_deg": [90.2, 89.1, 90.0]}, "LDA": {"a_b_c_A": [5.31, 5.144, 5.006], "angles_deg": [90.3, 89.2, 90.0]}, "gap_eV": {"r²SCAN+rVV10": 4.44, "r²SCAN": 4.46, "PBEsol": 3.91, "LDA": 3.91, "HSE06": 5.58}, "last_filled_and_first_empty_levels'_shifts_from_the_polar_phase_eV": {"HSE06": [-0.02, 0.34]}, "lowest_sites_found": [{"what": "anion vacancy", "bonded_sites": ["Hf", "Hf", "Zr", "Zr"], "nearest_dopant_A": 4.1, "nearest_vacancy_A": 5.7}, {"what": "anion vacancy", "bonded_sites": ["Gd", "Hf", "Hf", "Zr"], "nearest_dopant_A": 2.4, "nearest_vacancy_A": 5.7}]}, "best-oriented polar": {"search": "PET-MAD relaxed 18 starts, of which 18 kept this phase, and r²SCAN+rVV10 refined 2.", "r²SCAN+rVV10": {"a_b_c_A": [5.373, 5.189, 5.03], "angles_deg": [89.3, 89.9, 90.0], "volume_per_cation_site_A3": 35.06, "by_element": {"Gd": {"coordination": 6.8, "bond_A": 2.334, "bader_charge_e": 2.21}, "Hf": {"coordination": 6.4, "bond_A": 2.128, "bader_charge_e": 2.72}, "Zr": {"coordination": 6.4, "bond_A": 2.148, "bader_charge_e": 2.68}, "O": {"coordination": 3.3, "bond_A": 2.152, "bader_charge_e": -1.36}}, "mean_stress_in_the_plane_GPa": 4.9}, "r²SCAN": {"a_b_c_A": [5.391, 5.2, 5.046], "angles_deg": [89.3, 89.9, 90.0]}, "PBEsol": {"a_b_c_A": [5.362, 5.182, 5.023], "angles_deg": [89.3, 89.9, 90.0]}, "LDA": {"a_b_c_A": [5.31, 5.144, 4.982], "angles_deg": [89.3, 89.9, 90.0]}, "gap_eV": {"r²SCAN+rVV10": 4.15, "r²SCAN": 4.21, "PBEsol": 3.72, "LDA": 3.7, "HSE06": 5.28}, "last_filled_and_first_empty_levels'_shifts_from_the_polar_phase_eV": {"HSE06": [-0.02, 0.04]}}, "non-polar orthorhombic (Pbcn)": {"not_found": "It wasn't found without stress, so it wasn't tried as a film."}}, "r²SCAN+rVV10_structure_of_the_polar_phase": {"cell_A": [[10.745, 0.0, 0.0], [0.0, 10.378, 0.0], [-0.063, 0.117, 10.15]], "fractional_positions": {"Gd": "0.0099 0.0028 0.9992; 0.2374 0.5166 0.2678; 0.5024 0.5098 0.4983; 0.4880 0.7454 0.7501", "Hf": "0.0164 0.0103 0.4960; 0.9786 0.2458 0.7543; 0.0099 0.5046 0.5073; 0.9835 0.7430 0.2493; 0.2658 0.2429 0.4993; 0.2414 0.7449 0.5145; 0.5016 0.2340 0.2508; 0.4878 0.2496 0.7594; 0.5175 0.5046 0.9942; 0.4929 0.7371 0.2310; 0.7377 0.0069 0.7523; 0.7653 0.2434 0.0029; 0.7732 0.2463 0.4976; 0.7679 0.7347 0.9935", "Zr": "0.9851 0.2453 0.2479; 0.0164 0.5073 0.0021; 0.9798 0.7393 0.7484; 0.2350 0.0066 0.2508; 0.2356 0.0048 0.7407; 0.2569 0.2292 0.9793; 0.2330 0.5075 0.7515; 0.2640 0.7407 0.0009; 0.5168 0.0056 0.0005; 0.5276 0.0298 0.5143; 0.7415 0.0034 0.2508; 0.7345 0.5081 0.2516; 0.7337 0.5074 0.7475; 0.7626 0.7427 0.4960", "O": "0.1460 0.1465 0.1232; 0.1165 0.1472 0.3721; 0.1436 0.1347 0.6154; 0.1187 0.1460 0.8612; 0.0747 0.4029 0.1765; 0.1731 0.4095 0.4536; 0.0629 0.4075 0.6869; 0.1840 0.4045 0.9350; 0.1304 0.6536 0.1260; 0.1027 0.6445 0.3845; 0.1242 0.6392 0.6307; 0.1117 0.6357 0.8761; 0.0741 0.9048 0.1884; 0.1821 0.9112 0.4232; 0.0737 0.8972 0.6624; 0.1863 0.8945 0.9056; 0.3899 0.1390 0.1213; 0.3769 0.0941 0.3769; 0.3978 0.1331 0.6218; 0.3634 0.1010 0.8689; 0.3927 0.3511 0.3683; 0.3201 0.3480 0.6702; 0.4248 0.3422 0.9281; 0.3939 0.6042 0.1265; 0.3664 0.6766 0.3795; 0.3587 0.6131 0.6267; 0.3605 0.6036 0.8827; 0.3267 0.8523 0.1756; 0.3334 0.8713 0.6361; 0.4312 0.8436 0.9415; 0.6428 0.1370 0.1274; 0.6231 0.1491 0.3785; 0.6467 0.1501 0.6256; 0.6103 0.1404 0.8769; 0.5606 0.4006 0.1676; 0.6781 0.3993 0.4169; 0.5687 0.4072 0.6865; 0.6782 0.4002 0.9256; 0.6363 0.6380 0.1207; 0.6146 0.6510 0.3647; 0.6414 0.6407 0.6202; 0.6236 0.6332 0.8783; 0.5702 0.9099 0.1783; 0.6647 0.9051 0.4241; 0.5755 0.9271 0.6759; 0.6802 0.9036 0.9237; 0.8833 0.1174 0.1320; 0.8655 0.1078 0.3793; 0.8955 0.1097 0.6263; 0.8541 0.1182 0.8723; 0.8179 0.3495 0.1735; 0.9303 0.3454 0.4232; 0.8205 0.3459 0.6702; 0.9322 0.3399 0.9298; 0.8865 0.6112 0.1239; 0.8600 0.6088 0.3743; 0.8829 0.6099 0.6237; 0.8643 0.5985 0.8742; 0.8209 0.8456 0.1673; 0.9248 0.8496 0.4193; 0.8176 0.8469 0.6706; 0.9223 0.8295 0.9155"}}, "notes_on_the_results": {"doubts": ["In r²SCAN, the polar phase distorted past our own limits for counting it as that phase, or changed its variant. It ended 0.29 Å rms from the pure polar phase, with 6 atoms over 0.7 Å from its sites, and 29% of the way to the monoclinic phase.", "The cell that is listed as tetragonal is so only on average. It has distorted with the cell's own period, and only 24% of the Hf and Zr that could have eight bonds keep them. An undistorted tetragonal phase would lie higher."]}, "run_times": ["one phase's search with PET-MAD, and its r²SCAN+rVV10 relaxations in our DFT code, 3 runs (94 atoms): 1,445 to 1,863 s each on 4 vCPUs (AMD EPYC).", "one phase's search with PET-MAD, and its r²SCAN+rVV10 relaxations in our DFT code, 7 runs (94 atoms): 797 to 6,598 s each on 8 vCPUs (AMD EPYC).", "tighter r²SCAN+rVV10 relaxations of the phases in our DFT code, 6 runs (94 atoms): 59 to 133 s each on 8 vCPUs (AMD EPYC 9755, Intel Xeon).", "one phase's r²SCAN+rVV10 relaxations in our DFT code as a clamped film, with starts and steps from PET-MAD, 5 runs (94 atoms): 232 to 1,228 s each on 8 vCPUs (AMD EPYC 9755, Intel Xeon).", "r²SCAN+rVV10 single points in our DFT code, with a search for lower electronic states and Bader charges (94 atoms): 2,052 s on 8 vCPUs (AMD EPYC 9755).", "the phases, bands and saddle relaxed again in r²SCAN, in our DFT code, with steps from PET-MAD (94 atoms): 673 s on 8 vCPUs (AMD EPYC 9755).", "tighter r²SCAN relaxations of the phases in our DFT code (94 atoms): 363 s on 8 vCPUs (AMD EPYC 9755).", "r²SCAN single points in our DFT code, with a search for lower electronic states (94 atoms): 517 s on 8 vCPUs (AMD EPYC 9755).", "the phases, bands and saddle relaxed again in PBEsol, in our DFT code, with steps from PET-MAD (94 atoms): 1,074 s on 8 vCPUs (AMD EPYC 9755).", "tighter PBEsol relaxations of the phases in our DFT code (94 atoms): 304 s on 8 vCPUs (AMD EPYC 9755).", "PBEsol single points in our DFT code, with a search for lower electronic states (94 atoms): 524 s on 8 vCPUs (AMD EPYC 9755).", "the phases, bands and saddle relaxed again in LDA, in our DFT code, with steps from PET-MAD (94 atoms): 1,304 s on 8 vCPUs (AMD EPYC 9755).", "tighter LDA relaxations of the phases in our DFT code (94 atoms): 246 s on 8 vCPUs (AMD EPYC 9755).", "LDA single points in our DFT code, with a search for lower electronic states (94 atoms): 406 s on 8 vCPUs (AMD EPYC 9755).", "HSE06 single points in our DFT code, with a search for lower electronic states, 2 runs (94 atoms): 14 to 77 s each on one H100."]}